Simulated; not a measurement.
{"formula": "Sr3LaCo2Ta2O12", "space_group": "Pm", "property": "orbital make-up of the electronic states", "method": {"name": "r²SCAN+U (U = 2.3 eV on Co), with Löwdin's projections of the states", "program": "our DFT code", "known_error": "In our tests on eleven compounds of Cr to Ni, VASP's U, which acts on other orbitals than our DFT code's, gave the d states 1 to 9 points more of the valence edge, in one made the lowest empty state another band's, and moved the d states' centre up by up to 0.4 eV and the anion's p down by up to 0.6 in the five where those were compared, while another choice of orbitals often changes a share by 10 to 60% of itself."}, "notes": ["Our DFT code projects the states on free atoms' orbitals, made orthogonal by Löwdin's method, and our own script averages over energy, so counts and shares are approximate.", "A shell's centre is the mean energy of the middle 80% of its filled states, over all its element's atoms, and its marks are the means around their 10% and 90% points. Its count includes its share of the bonds, so a formally empty shell has one too.", "What a shell has below the lowest energy that is counted, as in the 2s bands of N, O and F, is left out, so its count can be short.", "Energies are from the valence-band top, and states are counted down to −12 eV. A shell may have gaps between its marks, so its centre is a mean and needn't be a level. Weight in a distant band can pull a mark far out, and the centre too.", "The U lowers the filled states of the shell that it acts on and raises the empty ones, so these figures depend on its size.", "The shares of the highest filled and the lowest empty state are means over any states that are degenerate with them. Those within 0.3 eV can differ, since a flatter band nearby can outweigh that state.", "The rest of the states lies in shells that aren't named, such as most elements' outer s, or in no orbital, as between the atoms. Most metals' empty p shells aren't projected on, so their neighbours' counts and shares take in part of that weight.", "The empty d shell of Sr is projected on for the shares, and not for the counts.", "The d shells of Sr and La are wide enough to take in part of the neighbours' states, so their weight in the filled states can be too high.", "The f shell of La is empty in the free atom, so its count is mixed in from other states, and its weight in the filled states depends much on the projection.", "These states are calculated without spin–orbit coupling, which would split Ta 5d.", "The remaining notes are on the crystal's structure and ground state.", "In our tests on oxides, the gap in r²SCAN with a U missed measured ones by 0.5 eV on average, and was about as often too wide as too narrow.", "r²SCAN+U can choose the wrong magnetic order, or give one to a crystal that really has none.", "With a U, an order of the d orbitals can distort a crystal far more than it really does."], "caution": "The crystal's structure or ground state is in some doubt; see the notes after the results.", "values": {"filled_shells": {"La 5d": {"electrons_per_atom": 1.1, "centre_eV": -3.6, "lower_mark_eV": -5.4, "upper_mark_eV": -1.8}, "La 4f": {"electrons_per_atom": 0.2, "centre_eV": -2.62, "lower_mark_eV": -4.7, "upper_mark_eV": -1.4}, "Co 3d": {"electrons_per_atom": 7.0, "centre_eV": -3.9, "lower_mark_eV": -7.0, "upper_mark_eV": -0.6}, "Ta 5d": {"electrons_per_atom": 2.4, "centre_eV": -4.61, "lower_mark_eV": -5.9, "upper_mark_eV": -2.9}, "O 2p": {"electrons_per_atom": 5.1, "centre_eV": -3.1, "lower_mark_eV": -5.4, "upper_mark_eV": -1.4}}, "shares_within_0.3_eV_of_the_valence_band_top_percent": {"Co 3d": 66, "O 2p": 30, "Ta 5d": 1, "Sr 4d": 1, "the rest": 1}, "shares_within_0.3_eV_of_the_conduction_band_bottom_percent": {"Co 3d": 82, "O 2p": 15, "Ta 5d": 1, "Sr 4d": 1, "the rest": 1}, "shares_of_the_highest_filled_state_percent": {"Co 3d": 71, "O 2p": 27, "Sr 4d": 1, "La 5d": 1, "the rest": 1}, "shares_of_the_lowest_empty_state_percent": {"Co 3d": 83, "O 2p": 12, "Ta 5d": 2, "Sr 4d": 1, "the rest": 1}}, "structure": {"cell": {"a": 5.701, "b": 5.632, "c": 15.727, "beta": 90.03}, "sites": [["Sr", "1a", 0, 0, 0], ["Sr", "1a", 0.0059, 0, 0.2508], ["Sr", "1a", 0.0149, 0, 0.7525], ["Sr", "1b", 0.4965, 0.5, 0.7513], ["Sr", "1b", 0.4988, 0.5, 0.2498], ["Sr", "1b", 0.5139, 0.5, 0.501], ["La", "1a", 0.0093, 0, 0.5018], ["La", "1b", 0.5081, 0.5, 0.9999], ["Co", "1a", 0.5013, 0, 0.1308], ["Co", "1a", 0.5059, 0, 0.3748], ["Co", "1a", 0.5086, 0, 0.6222], ["Co", "1b", 0.0033, 0.5, 0.8767], ["Ta", "1a", 0.5043, 0, 0.8751], ["Ta", "1b", 0.006, 0.5, 0.124], ["Ta", "1b", 0.0066, 0.5, 0.6297], ["Ta", "1b", 0.0101, 0.5, 0.3744], ["O", "1a", 0.431, 0, 0.4905], ["O", "1a", 0.4422, 0, 0.0071], ["O", "1a", 0.5596, 0, 0.2496], ["O", "1a", 0.5755, 0, 0.7555], ["O", "1b", 0.0739, 0.5, 0.4979], ["O", "1b", 0.081, 0.5, 0.0051], ["O", "1b", 0.935, 0.5, 0.7474], ["O", "1b", 0.9359, 0.5, 0.2509], ["O", "2c", 0.2442, 0.2549, 0.1442], ["O", "2c", 0.2476, 0.2548, 0.357], ["O", "2c", 0.2489, 0.2541, 0.6378], ["O", "2c", 0.2625, 0.2453, 0.8636], ["O", "2c", 0.7392, 0.2506, 0.9004], ["O", "2c", 0.7526, 0.2601, 0.1085], ["O", "2c", 0.7697, 0.2492, 0.3927], ["O", "2c", 0.7734, 0.2509, 0.6009]], "relaxed_in": "r²SCAN+U (U = 2.3 eV on Co)", "starting_structure": "a calculated one from the Materials Project"}, "ground_state": {"method": "r²SCAN+U", "program": "our DFT code", "energy_above_hull_meV_per_atom": 0, "magnetic_order": "antiferromagnetic", "kind_of_order_is_decided_in_this_method": false}, "notes_on_the_results": {"notes": ["The remaining notes are on the crystal's structure and ground state.", "The crystal's relaxation began in space group Pmm2 with 40 atoms in the primitive cell, and didn't keep that symmetry.", "The electrons with a U may settle in several states, and this is the lowest that a search found in this cell."]}, "run_times": {"this_property": ["Our DFT code, r²SCAN+U single point with density of states, 2 runs (80 atoms, 75 k-points, 300-point k-mesh for the density of states, spin-polarised): 23 min each on 32 vCPUs (AMD EPYC).", "Of these, the runs added for the analysis of the shells (methods run: r²SCAN+U) used 12 vCPU-hours.", "Of these, the runs added for the analysis of the band edges (methods run: r²SCAN+U) used 13 vCPU-hours.", "A calculation may also rest on runs that weren't added for it."]}}